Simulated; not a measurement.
{"conductor": "NiAl (CsCl type)", "grain_boundary": "asymmetric 22.6° boundary (13 -11 3)/(7 13 -9) (Σ13)", "series": ["Asymmetric high-angle grain boundaries in NiAl (CsCl type)", "The asymmetric 22.6° boundary (13 -11 3)/(7 13 -9) (Σ13) in cubic conductors"], "method_of_the_energies": "Plane-wave PAW DFT in our DFT code, at 0 K, without vibrations or spin–orbit coupling. The periodic cell has 398 atoms, and two boundaries about 17 Å apart, which an inversion makes alike. r²SCAN relaxed its atoms (to 0.015 eV/Å, on a coarser mesh, and without the program's test for saddles) and its third vector. The energies are single points on a mesh of 14 k-points in the whole zone, in a single layer along the normal, with a Gaussian smearing of 0.15 eV extrapolated to none, and with the search for lower electronic states on. Those in PBEsol and RPBE are on r²SCAN's structures, scaled evenly to each method's own bulk volume. The plane waves fade out smoothly around 480 eV in r²SCAN, 450 eV in PBEsol and 450 eV in RPBE. The boundary's energy is the excess over the perfect crystal, on the same k-points in the plane, so that much of their error cancels.", "method_of_the_resistance": "Landauer transmission at zero bias between two semi-infinite perfect crystals, from plane-wave PAW DFT in our DFT code, in r²SCAN, PBEsol and LAK (the meta-GGA of Lebeda, Aschebrock and Kümmel), all on one structure. The junction's potential comes from a slab of 562 atoms, with about 15 Å or more of each crystal, k-points that span 38 Å or more, a Gaussian smearing of 0.1 eV and no search for lower electronic states. Each crystal's potential comes from a bulk run of its own. The plane waves fade out smoothly around 480 eV in r²SCAN, 360 eV in PBEsol and 570 eV in LAK. The conductance per area, G, is averaged over the electrons' energies at 300 K, with the atoms at rest, and is summed over 42 inequivalent k-points in r²SCAN, on a fixed mesh of 10×8. With G₁ and G₂ the perfect crystals' ballistic conductances, the specific resistance is 1/G − (1/G₁ + 1/G₂)/2, a formula that takes the arriving electrons' directions to be randomised. 1 fΩ m² is 10⁻¹⁵ Ω m². The junction is one boundary of the periodic cell, cut midway to the next on each side, and not relaxed again. The program's second, refined self-consistent run was left out.", "structure_found_by": "Learned potentials only proposed the structures. 4 independent searches, and one more from their best, made 7,827 trials on the learned NEP89 and PET-MAD-XS, many with annealing, that varied the grains' slide and the boundary's number of atoms, and exchanged unlike atoms, at the crystal's own composition. The learned PET-MAD ranked the best, and another learned potential annealed the lowest again. r²SCAN relaxed 21 candidates, and this is the lowest that ended soundly, as the relaxation's mesh ranked them. No larger repeat was tried, and the search kept the boundary to a layer about 10 Å thick.", "tests": "These tests began from our usual meshes, which have a single layer of k-points along the normal. We tested one randomly drawn high-angle boundary in each of nine conductors, in r²SCAN. Grains about 1.7 times as thick changed the energy by at most 3%. Outside MoSi2, they changed the resistance by 4% in Cu and by under 2% in the rest. In six, 18 Å of each crystal in place of 11, and a finer sum over k-points, each changed the resistance by under 1%. MoSi2's changed by 7% with a longer slab and by 2% with a finer sum. Searches twice as long, from other seeds, changed the energy by at most 1.9% for eight boundaries in elemental metals and eight in compounds, but two of their resistances by 5 and 9%. For one boundary each in CoAl, RhAl, IrAl, NiSi and NiSi2, 22 Å of each crystal in place of 15 changed the resistance by at most 0.4%, though a crystal's potential had strayed by up to 0.5 eV. On 15 ordered grain boundaries in 11 conductors, 25 Å of each crystal in the slab changed the resistance by at most 0.5%. As a second code, SIESTA with TBtrans repeated 21 of our smaller general boundaries and faults in PBEsol, on the same structures and by the same formula. Of those, 9 had guests, and all were drawn at random. Our DFT code's whole resistance differed from SIESTA's by a median 0.9%, and by at most 19%.", "lab_check": "We found no usable measurement of the resistance of a boundary or fault in such a compound. On elemental metals' clean boundaries this method missed its lab check, as in earlier studies, since real polycrystals resisted up to several times as much. These energies haven't been compared with measurements.", "geometry": {"chosen": "At random, from the boundaries with unlike planes on the two sides that fit a small periodic cell, are turned by over 15° and lie over 10° from a symmetric one, leaving out those near Σ3 to Σ11. It stands for a general boundary, but isn't a draw from a real film's.", "lower grain": {"plane": "(13 -11 3)", "along_x": "[-1 -2 -3]"}, "upper grain": {"plane": "(7 13 -9)", "along_x": "[-2 -1 -3]"}, "disorientation_deg": 22.6, "that_smallest_equivalent_rotation's_axis_from_the_boundary's_normal_deg": 41, "sigma": 13, "largest_strain_of_either_grain_in_the_plane_percent": 0.0, "r²SCAN_lattice_constants_A": [2.864, 2.864, 2.864]}, "energy_J_m2": {"r²SCAN": 1.31, "PBEsol": 1.22, "RPBE": 1.08}, "resistance": {"r²SCAN": {"specific_resistance_fOhm_m2": 0.65, "conductance_per_fOhm_m2": 0.6248, "perfect_crystal's_ballistic_conductance_per_fOhm_m2": {"lower grain": 1.04, "upper grain": 1.06}, "percent_of_channels_reflected": {"lower grain": 40.1, "upper grain": 41.1}, "percent_that_must_reflect_for_want_of_a_channel_at_the_same_wavevector_of_this_cell": {"lower grain": 2.0, "upper grain": 3.0}, "change_in_the_resistance_on_every_other_k_point_percent": 0.2}, "PBEsol": {"specific_resistance_fOhm_m2": 0.619, "conductance_per_fOhm_m2": 0.6387, "perfect_crystal's_ballistic_conductance_per_fOhm_m2": {"lower grain": 1.05, "upper grain": 1.07}, "percent_of_channels_reflected": {"lower grain": 39.0, "upper grain": 40.1}, "percent_that_must_reflect_for_want_of_a_channel_at_the_same_wavevector_of_this_cell": {"lower grain": 2.0, "upper grain": 3.0}, "change_in_the_resistance_on_every_other_k_point_percent": -0.2}, "LAK": {"specific_resistance_fOhm_m2": 0.699, "conductance_per_fOhm_m2": 0.6056, "perfect_crystal's_ballistic_conductance_per_fOhm_m2": {"lower grain": 1.04, "upper grain": 1.06}, "percent_of_channels_reflected": {"lower grain": 41.9, "upper grain": 42.7}, "percent_that_must_reflect_for_want_of_a_channel_at_the_same_wavevector_of_this_cell": {"lower grain": 2.0, "upper grain": 3.0}, "change_in_the_resistance_on_every_other_k_point_percent": -0.2}}, "its_range_across_methods_as_percent_of_their_mean": 12.1, "resistivity_that_one_such_boundary_across_a_line_every_10_nm_would_add_uOhm_cm": {"r²SCAN": 6.5, "PBEsol": 6.19, "LAK": 6.99}, "resistance_over_that_of_a_wall_that_scatters_every_electron_at_random": {"r²SCAN": 0.68, "PBEsol": 0.65, "LAK": 0.73}, "copper_by_the_same_methods": {"of": "the same boundary", "specific_resistance_fOhm_m2": {"r²SCAN": 0.182, "PBEsol": 0.183, "LAK": 0.185}, "this_one's_over_that": {"r²SCAN": 3.6, "PBEsol": 3.4, "LAK": 3.8}}, "another_form_of_this_boundary": {"about": "In r²SCAN, the highest form on which one of the searches ended, as the relaxation's mesh ranked them.", "energy_J_m2": 1.31, "specific_resistance_fOhm_m2": 0.68}, "the_boundary": {"about": "In r²SCAN, against the perfect crystal with as many atoms. An atom is disturbed if its dozen or so nearest neighbours lie, as a root mean square, over 0.25 Å from their places on either side, where one of the wrong element counts as missing.", "repeat's_area_A2": 141.8, "excess_volume_A3_per_A2": 0.29, "disturbed_atoms_per_nm2": 44.4, "thickness_of_their_layer_A": 6.9, "change_in_pairs_within_2.67_A_per_nm2": {"Al–Al": 3.5, "Al–Ni": -31.0, "Ni–Ni": 11.3}, "shortest_distances_A": {"Al–Al": {"here": 2.58, "in_the_bulk": 2.86}, "Al–Ni": {"here": 2.25, "in_the_bulk": 2.48}, "Ni–Ni": {"here": 2.34, "in_the_bulk": 2.86}}, "roomiest_hole's_distance_to_its_atoms_A": {"here": 2.05, "in_the_bulk": 1.6}}, "structure": {"repeat_in_the_plane_A": [[10.7152, 0.0, 0.0], [-2.2961, 13.2345, 0.0]], "lower_crystal": {"fills_the_heights_below_A": -0.041, "vectors_A": [[-10.7152, 0.0, 0.0], [2.2961, -13.2345, 0.0], [0.0, -4.9574, 0.1656]], "atoms_A": [["Ni", -1.148, 6.617, 0.0], ["Al", -3.444, 7.458, 0.414]]}, "atoms_between_A": [["Ni", -1.148, 6.617, 0.0], ["Al", 9.573, 4.14, 0.116], ["Ni", 9.559, 1.652, 0.194], ["Al", 7.271, 12.413, 0.241], ["Ni", 7.259, 9.932, 0.307], ["Al", 7.262, 7.452, 0.403], ["Ni", 7.274, 4.975, 0.503], ["Al", 7.274, 2.495, 0.601], ["Ni", 7.283, 0.005, 0.659], ["Al", 4.957, 10.772, 0.749], ["Ni", 4.945, 8.305, 0.841], ["Al", 4.98, 5.829, 0.907], ["Ni", 4.997, 3.359, 0.989], ["Al", 4.985, 0.869, 1.081], ["Ni", 2.667, 11.624, 1.15], ["Al", 2.659, 9.143, 1.255], ["Ni", 2.67, 6.676, 1.332], ["Al", 2.701, 4.201, 1.394], ["Ni", 2.686, 1.723, 1.478], ["Al", 0.381, 12.473, 1.573], ["Ni", 0.365, 9.983, 1.621], ["Al", 0.372, 7.498, 1.756], ["Ni", 0.41, 5.016, 1.845], ["Al", 0.38, 2.548, 1.912], ["Ni", 0.358, 0.08, 1.989], ["Al", 8.793, 10.833, 2.027], ["Ni", 8.79, 8.352, 2.106], ["Al", 8.815, 5.867, 2.257], ["Ni", 8.798, 3.383, 2.35], ["Al", 8.779, 0.9, 2.439], ["Ni", 6.495, 11.665, 2.468], ["Al", 6.491, 9.183, 2.544], ["Ni", 6.496, 6.697, 2.641], ["Al", 6.518, 4.233, 2.783], ["Ni", 6.512, 1.76, 2.844], ["Al", 4.21, 12.515, 2.892], ["Ni", 4.205, 10.017, 3.001], ["Al", 4.193, 7.548, 3.083], ["Ni", 4.219, 5.099, 3.134], ["Al", 4.254, 2.626, 3.208], ["Ni", 4.229, 0.152, 3.331], ["Al", 1.893, 10.872, 3.377], ["Ni", 1.881, 8.389, 3.503], ["Al", 1.911, 5.92, 3.589], ["Ni", 1.953, 3.44, 3.598], ["Al", 1.909, 0.959, 3.696], ["Ni", -0.42, 11.701, 3.777], ["Al", -0.406, 9.222, 3.869], ["Ni", -0.366, 6.738, 4.069], ["Al", -0.36, 4.285, 4.071], ["Ni", 10.327, 1.797, 4.154], ["Al", 7.993, 12.561, 4.216], ["Ni", 8.022, 10.102, 4.226], ["Al", 8.062, 7.622, 4.327], ["Ni", 8.08, 5.138, 4.533], ["Al", 8.025, 2.637, 4.585], ["Al", 5.725, 10.918, 4.73], ["Ni", 7.966, 0.139, 4.741], ["Ni", 5.744, 8.442, 4.79], ["Al", 5.746, 5.934, 4.899], ["Ni", 3.472, 11.733, 5.082], ["Ni", 5.766, 3.447, 5.114], ["Al", 5.722, 0.982, 5.136], ["Al", 3.409, 9.255, 5.218], ["Al", 3.484, 4.359, 5.341], ["Ni", 3.411, 6.792, 5.352], ["Ni", 3.46, 1.92, 5.361], ["Al", 1.145, 12.621, 5.476], ["Ni", 1.069, 10.114, 5.596], ["Al", 1.123, 7.62, 5.812], ["Al", 1.156, 2.696, 5.824], ["Ni", 1.146, 5.172, 5.874], ["Ni", 1.127, 0.209, 5.915], ["Al", -1.218, 10.963, 6.009], ["Ni", -1.135, 8.484, 6.156], ["Ni", 9.582, 3.533, 6.266], ["Al", 9.548, 1.053, 6.364], ["Al", 9.579, 6.016, 6.409], ["Al", 7.295, 9.422, 6.438], ["Ni", 7.305, 6.989, 6.454], ["Ni", 7.178, 11.879, 6.483], ["Al", 7.315, 4.439, 6.794], ["Ni", 7.302, 1.9, 6.81], ["Ni", 4.889, 10.129, 6.961], ["Al", 5.009, 7.582, 6.985], ["Al", 4.788, 12.71, 7.147], ["Ni", 5.022, 5.066, 7.193], ["Al", 2.539, 11.053, 7.193], ["Al", 5.034, 2.538, 7.411], ["Ni", 2.739, 3.557, 7.423], ["Ni", 2.641, 8.501, 7.437], ["Al", 2.775, 1.099, 7.476], ["Ni", 0.293, 11.899, 7.6], ["Al", 2.79, 5.969, 7.641], ["Al", 0.397, 9.404, 7.902], ["Ni", 0.379, 1.889, 8.017], ["Al", 0.447, 4.4, 8.07], ["Al", -1.867, 12.635, 8.183], ["Ni", 8.843, 10.19, 8.317], ["Ni", 0.513, 6.919, 8.358], ["Al", 8.838, 7.805, 8.417], ["Ni", 4.871, 0.122, 8.446], ["Al", 8.774, 2.801, 8.478], ["Ni", 6.534, 8.654, 8.482], ["Ni", 7.201, 6.116, 8.619], ["Al", 6.523, 11.094, 8.621], ["Ni", 8.975, 0.388, 8.653], ["Ni", 3.786, 11.157, 9.058], ["Al", 4.223, 8.871, 9.166], ["Ni", 4.87, 6.564, 9.242], ["Al", 5.949, 4.226, 9.391], ["Ni", 6.643, 1.854, 9.412], ["Al", 1.993, 2.776, 9.487], ["Ni", 2.467, 0.363, 9.623], ["Al", 1.294, 11.43, 9.665], ["Al", 9.379, 5.512, 9.773], ["Ni", 3.554, 4.503, 9.875], ["Ni", 1.854, 9.067, 9.906], ["Al", 4.927, 12.808, 10.074], ["Al", 2.539, 6.767, 10.118], ["Ni", -0.368, 3.188, 10.177], ["Al", 0.214, 0.805, 10.337], ["Al", 4.314, 1.911, 10.378], ["Ni", -1.181, 11.624, 10.474], ["Ni", 5.66, 10.191, 10.545], ["Al", -0.527, 9.27, 10.588], ["Al", 6.491, 7.844, 10.61], ["Ni", 2.673, 12.849, 10.987], ["Ni", 7.21, 5.587, 10.994], ["Al", 7.997, 3.307, 11.007], ["Ni", 0.296, 6.985, 11.048], ["Ni", 8.739, 1.033, 11.244], ["Al", 1.157, 4.652, 11.25], ["Al", 3.377, 10.495, 11.293], ["Al", 7.218, 11.873, 11.348], ["Ni", 4.13, 8.137, 11.468], ["Al", 4.871, 5.804, 11.598], ["Ni", 7.954, 9.551, 11.66], ["Ni", 1.811, 2.127, 11.682], ["Ni", 5.675, 3.486, 11.762], ["Al", 0.334, 13.061, 11.883], ["Al", 8.748, 7.166, 11.978], ["Ni", 1.049, 10.717, 12.0], ["Al", 6.457, 1.181, 12.115], ["Ni", 9.553, 4.828, 12.18], ["Al", 1.827, 8.422, 12.312], ["Ni", 4.945, 12.03, 12.427], ["Al", 10.272, 2.469, 12.521], ["Ni", 2.617, 6.106, 12.538], ["Al", 3.399, 3.723, 12.638], ["Ni", 0.286, 0.089, 12.698], ["Al", 5.678, 9.644, 12.783], ["Al", -1.226, 11.001, 12.895], ["Ni", 4.17, 1.417, 12.949], ["Ni", 6.434, 7.286, 12.959], ["Ni", -0.483, 8.693, 13.108], ["Al", 7.212, 4.956, 13.218], ["Al", 2.614, 12.258, 13.328], ["Ni", 7.986, 2.636, 13.401], ["Al", 0.318, 6.332, 13.437], ["Al", 8.738, 0.322, 13.624], ["Ni", 3.353, 9.892, 13.636], ["Ni", 1.13, 3.976, 13.645], ["Ni", 7.227, 11.243, 13.822], ["Al", 4.14, 7.549, 13.845], ["Al", 1.859, 1.585, 13.991], ["Ni", 4.873, 5.197, 14.015], ["Al", 7.97, 8.862, 14.102], ["Ni", 0.304, 12.458, 14.233], ["Al", 5.675, 2.868, 14.251], ["Ni", 8.743, 6.511, 14.39], ["Al", 1.064, 10.138, 14.447], ["Ni", 6.455, 0.528, 14.546], ["Al", 9.53, 4.175, 14.612], ["Ni", 1.854, 7.811, 14.732], ["Al", 4.918, 11.41, 14.81], ["Ni", 10.265, 1.811, 14.904], ["Al", 2.612, 5.46, 14.925], ["Ni", 5.687, 9.014, 15.105], ["Al", -1.98, 12.709, 15.112], ["Ni", 3.394, 3.125, 15.136], ["Ni", -1.225, 10.367, 15.318], ["Al", 6.442, 6.687, 15.322], ["Al", 4.147, 0.764, 15.412], ["Ni", 7.223, 4.334, 15.562], ["Al", -0.458, 8.039, 15.575], ["Ni", 2.608, 11.633, 15.729], ["Al", 7.979, 2.021, 15.804], ["Ni", 0.329, 5.709, 15.837], ["Al", 3.381, 9.284, 16.004], ["Ni", 6.454, 12.923, 16.033], ["Al", 1.088, 3.347, 16.064], ["Ni", 4.141, 6.921, 16.242], ["Al", 7.208, 10.581, 16.252], ["Ni", 1.834, 0.984, 16.36], ["Al", 4.916, 4.589, 16.423], ["Ni", 7.966, 8.241, 16.525], ["Al", 0.31, 11.866, 16.611], ["Ni", 5.684, 2.261, 16.686], ["Al", 8.737, 5.888, 16.774]], "upper_crystal": {"fills_the_heights_above_A": 16.816, "vectors_A": [[-10.7152, 0.0, 0.0], [2.2961, -13.2345, 0.0], [-2.2961, -5.9754, 0.1656]], "atoms_A": [["Ni", 0.317, 5.667, 15.863], ["Al", -1.979, 5.888, 16.774]]}}, "run_times": ["r²SCAN relaxation of the bulk, in our DFT code (2 atoms): 6 s on 16 vCPUs (AMD EPYC).", "search for the boundary's low forms, on the learned potentials NEP89, PET-MAD-XS and PET-MAD, 5 runs: 9,196 to 9,324 s each on 32 vCPUs (AMD EPYC).", "anneals by molecular dynamics, and relaxations with a learned potential, and not DFT, 3 runs (368 to 398 atoms): 818 to 927 s each on one shared H100.", "r²SCAN relaxation of a form of the boundary, in our DFT code, 21 runs (368 to 398 atoms): 238 to 1,255 s each on 16 vCPUs (AMD EPYC, AMD EPYC 9755, AMD EPYC 9R45, Intel Xeon, Intel Xeon 6975P-C, Intel Xeon Platinum 8488C).", "r²SCAN single points of the grains' perfect crystals, in our DFT code, 2 runs (2 atoms): 10 to 69 s each on 16 vCPUs (Intel Xeon, Intel Xeon 6975P-C).", "r²SCAN single point of the bicrystal, in our DFT code (398 atoms): 85 s on one H100.", "PBEsol relaxation of the bulk, in our DFT code (2 atoms): 6 s on 16 vCPUs (AMD EPYC).", "PBEsol single point of the bicrystal, in our DFT code (398 atoms): 750 s on 32 vCPUs (AMD EPYC).", "PBEsol single points of the grains' perfect crystals, in our DFT code (2 atoms): 89 s on 16 vCPUs (Intel Xeon).", "RPBE relaxation of the bulk, in our DFT code (2 atoms): 6 s on 16 vCPUs (AMD EPYC).", "RPBE single point of the bicrystal, in our DFT code, in which at least one calculation stopped for want of memory: 1,888 s on 32 vCPUs (Intel Xeon).", "RPBE single point of the bicrystal, in our DFT code (398 atoms): 40 s on one H100.", "RPBE single points of the grains' perfect crystals, in our DFT code (2 atoms): 41 s on 16 vCPUs (Intel Xeon 6975P-C).", "r²SCAN transmission in our DFT code, 2 runs (560 to 562 atoms): 749 to 762 s each on one H100.", "PBEsol transmission in our DFT code (562 atoms): 374 s on one H100.", "LAK transmission in our DFT code (562 atoms): 1,147 s on one H100.", "r²SCAN single point of the bicrystal, in our DFT code (394 atoms): 4,971 s on 32 vCPUs (AMD EPYC 9755)."]}